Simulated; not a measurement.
{"formula": "Sc5Ir2Au2", "space_group": "Cmce", "property": "Mössbauer parameters", "of": {"nucleus": "193Ir"}, "method": {"name": "r²SCAN", "program": "dft", "known_error": "These runs use's own PAW data, which differ from the ground state's."}, "notes": ["Spin–orbit coupling is left out, which can move the gradients at and beside Ir and Au. In our tests it moved some heavy elements' by next to nothing, and Bi's in Bi₂Se₃ by over half."], "structure": {"cell": {"a": 14.685, "b": 6.872, "c": 7.066}, "sites": [["Sc", "4a", 0, 0, 0], ["Sc", "16g", 0.1305, 0.176, 0.3246], ["Ir", "8f", 0, 0.1309, 0.6351], ["Au", "8d", 0.2122, 0, 0]], "relaxed_in": "r²SCAN", "starting_structure": "a calculated one from the Alexandria database"}, "values": {"sites": {"Ir": {"isomer_shift_mm_per_s": 2.5, "quadrupole_splitting_mm_per_s": -2.54, "Vzz_1e21_V_per_m2": -15.1, "asymmetry": 0.74, "Vzz_axis": "towards a neighbouring Ir"}}}, "ground_state": {"method": "r²SCAN", "program": "dft", "energy_above_hull_meV_per_atom": 68, "magnetic_order": "none"}, "notes_on_the_results": {"notes": ["The parameters are for atoms at rest. Velocities are for the γ ray of 73 keV. The splitting has the sign of eQVzz, for the ground level's tabulated quadrupole moment Q of +751 mb (Stone, IAEA, INDC(NDS)-0833, 2021).", "By Löwdin's projections in the DFT code, Ir's d orbitals hold 8.23 electrons, and dxy + dx²−y² − (dxz + dyz)/2 − dz² is +0.07, with z along the axis of Vzz. These counts move charge from anions to cations, so they compare only between sites with like neighbours, and to about 0.03 electron. A positive imbalance makes Vzz more positive, but uneven p orbitals, which aren't counted, often outweigh it.", "The isomer shift is against Ir metal, from the density at the nucleus by a straight line that is fitted to the measured shifts of 7 sites. So few sites make the known error itself unsure, and five of them are complex ions, which we calculated in salts of our own choice."]}, "run_times": {"this_property": ["r²SCAN single point with electric field gradients (18 atoms, 640 k-points): 4.0 min on 4 vCPUs (Intel Xeon).", "r²SCAN single point with electric field gradients on a coarser k-mesh as a check (18 atoms, 300 k-points): 3.0 min on 4 vCPUs (Intel Xeon).", "r²SCAN single point (18 atoms, 300 k-points): 39 s on 16 vCPUs (Intel Xeon).", "Together these used 39 vCPU-minutes."]}}